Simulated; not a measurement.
{"formula": "MnGaSi", "space_group": "I4/mmm", "property": "magnetic ground state among collinear orders", "method": {"name": "r²SCAN", "program": "dft", "known_error": "On metals of V to Ni other than oxides and halides in our tests, it told rightly whether a magnet has a net moment or is an antiferromagnet in 82 of 96, made strong magnets' net moments 14% too large on average, and gave moments to 13 of 22 that have no magnetic order. Its competing phases and elements may have used one too. Put on one zero, their energies agreed within 0.13 meV per atom in nine of ten, but about one magnetic run in fifty ended in another state."}, "values": {"magnetic_order": "none", "kind_of_order_is_decided_in_this_method": true, "net_moment_μB_per_formula_unit": 0.0}, "structure": {"cell": {"a": 2.94, "c": 18.331}, "sites": [["Mn", "4e", 0, 0, 0.1537], ["Ga", "4e", 0, 0, 0.4311], ["Si", "4e", 0, 0, 0.2884]], "relaxed_in": "r²SCAN", "starting_structure": "a calculated one from the Alexandria database"}, "ground_state": {"method": "r²SCAN", "program": "dft", "energy_above_hull_meV_per_atom": 122}, "notes_on_the_results": {"notes": ["This is the lowest state found from 15 collinear starts. With the two compared states relaxed and with the full k-points, the best magnetic state is antiferromagnetic, with moments of up to 2.3 μB, and lies 21 meV per Mn higher."]}}